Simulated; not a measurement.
{"formula": "Ta2Al3", "space_group": "Fdd2", "property": "optical response and colour of a metal", "method": {"name": "r²SCAN", "program": "dft", "known_error": "In our tests on 21 metals, its reflectance near 633 nm missed the measured one by 4 percentage points in the median, but by 19 to 28 in copper, TiN and AuAl₂, and in an earlier test by 38 in VN."}, "notes": ["The spectrum is that of independent particles, without local fields or spin–orbit coupling. The free electrons' damping isn't calculated, but taken as 0.1 eV. The transitions between bands are smeared by 0.1 eV, and their lifetimes, which would smooth peaks and dips, are left out.", "A reflectance is a flat surface's at normal incidence, and the colour is that of its mirror reflection in daylight. They and ε are means over polarisations. The film is free-standing and has that mean ε, and the sunlight is AM1.5G. The sphere is far smaller than the wavelength, and a value for a range is a mean over photon energy. The dip is the lowest clear local minimum from 390 to 750 nm, and its place is only rough.", "The lowest plasmon is taken as the first energy at which ε₁ rises through zero with an ε₂ under 2, or under 5 if that zero is sharp. The strongest peak of energy loss can lie far higher. Over 8 eV ε₁ often grazes zero, so the plasmon can be many eV wide, and another zero could have counted. Its energy hasn't been tested against measurement."], "structure": {"cell": {"a": 9.145, "b": 13.207, "c": 5.301}, "sites": [["Ta", "16b", 0.0626, 0.1953, 0], ["Al", "8a", 0, 0, 0.1198], ["Al", "16b", 0.0647, 0.1129, 0.5134]], "relaxed_in": "r²SCAN", "starting_structure": "a calculated one from the Alexandria database"}, "values": {"unscreened_plasma_energy_of_free_electrons_eV": 3.47, "least_unscreened_plasma_energy_over_polarisations_eV": 3.38, "polarisation_of_plasmon_and_onset": "none, as they are those of the mean ε", "lowest_plasmon_eV": 18.79, "interband_onset_eV": null, "reflectance_percent": {"450 nm": 48, "550 nm": 48, "633 nm": 48, "650 nm": 48}, "permittivity_at_633_nm": {"ε1": 5.8, "ε2": 18}, "dip_in_reflectance": {"wavelength_nm": 480, "reflectance_percent": 45}, "interband_ε2": {"0.5 eV": 61, "0.75 eV": 40, "1 eV": 29, "1.25 eV": 23, "1.5 eV": 20, "2 eV": 18, "3 eV": 18, "5 eV": 13}, "colour_CIELAB": {"L*": 75, "a*": 1, "b*": 1, "C*": 1}, "sunlight_absorbed_by_an_opaque_piece_percent": 46, "daylight_through_a_10_nm_film_percent": 25, "width_of_hyperbolic_range_eV": 0.0, "absorption_of_a_small_sphere_in_water_um2_per_um3": {"400 to 700 nm": 12, "700 to 1350 nm": 5.8}, "mean_interband_ε2_from_800_to_2500_nm": 32}, "ground_state": {"method": "r²SCAN", "program": "dft", "energy_above_hull_meV_per_atom": 89, "magnetic_order": "none"}, "notes_on_the_results": {"notes": ["The free electrons' plasma energy is 3.47 eV (3.6 along a, 3.4 along b and 3.5 along c). The mean ε₁ first rises through zero at 1.26 eV, but with an ε₂ of 24 that is too damped to count as a plasmon. The lowest zero that is sharp, or has little loss, is the plasmon at 18.79 eV.", "The mean ε₂ of the transitions between bands is already over 1 at 0.3 eV, the lowest energy that is looked at, so no onset is given. A clear window, in which it stays under 1 just above the plasmon, is looked for only where the plasmon lies under 5 eV.", "At 633 nm, depending on the polarisation, it reflects 48% along a, 47% along b and 51% along c, a contrast of 4 points.", "The absorption of a small sphere of it in water has no strong, clear peak between 0.5 and 5 eV, but rises to 37 μm² per μm³ by 5 eV. The sphere's plasmon needs ε₁ near −3.5 and a small ε₂.", "From 4.95 eV to 6.00 eV, ε₁ is negative for one polarisation and positive for another, and that is the widest of several such stretches. But to count as hyperbolic it has to be larger in size than ε₂ in both, and no such range is 0.05 eV wide. Within that stretch it comes nearest at 5.48 eV, where ε is −3.8 + 14i along a, −0.82 + 13i along b and 2.0 + 12i along c."]}, "run_times": {"this_property": ["r²SCAN single point with independent-particle optics (10 atoms, 384 k-points, 192-point k-mesh for the optics, 106 bands, k·p interpolation between the k-points): 1.7 min on 4 vCPUs (Intel Xeon)."]}}